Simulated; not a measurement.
{"formula": "Ca2IrB10", "space_group": "Pbam", "property": "optical response and colour of a metal", "method": {"name": "r²SCAN", "program": "dft", "known_error": "In our tests on 21 metals, its reflectance near 633 nm missed the measured one by 4 percentage points in the median, but by 19 to 28 in copper, TiN and AuAl₂, and in an earlier test by 38 in VN."}, "notes": ["The spectrum is that of independent particles, without local fields or spin–orbit coupling. The free electrons' damping isn't calculated, but taken as 0.1 eV. The transitions between bands are smeared by 0.1 eV, and their lifetimes, which would smooth peaks and dips, are left out.", "A reflectance is a flat surface's at normal incidence, and the colour is that of its mirror reflection in daylight. They and ε are means over polarisations. The film is free-standing and has that mean ε, and the sunlight is AM1.5G. The sphere is far smaller than the wavelength, and a value for a range is a mean over photon energy.", "The lowest plasmon is taken as the first energy at which ε₁ rises through zero with an ε₂ under 2, or under 5 if that zero is sharp. The strongest peak of energy loss can lie far higher. Over 8 eV ε₁ often grazes zero, so the plasmon can be many eV wide, and another zero could have counted. Its energy hasn't been tested against measurement."], "structure": {"cell": {"a": 5.717, "b": 11.414, "c": 4.185}, "sites": [["Ca", "4g", 0.2081, 0.3654, 0], ["Ir", "2b", 0, 0, 0.5], ["B", "4h", 0.0511, 0.1921, 0.5], ["B", "4h", 0.1195, 0.543, 0.5], ["B", "4h", 0.1423, 0.6973, 0.5], ["B", "8i", 0.2165, 0.1181, 0.1991]], "relaxed_in": "r²SCAN", "starting_structure": "a calculated one from the Alexandria database"}, "values": {"unscreened_plasma_energy_of_free_electrons_eV": 2.96, "least_unscreened_plasma_energy_over_polarisations_eV": 2.31, "polarisation_of_plasmon_and_onset": "along c", "lowest_plasmon_eV": 18.05, "interband_onset_eV": null, "reflectance_percent": {"450 nm": 32, "550 nm": 38, "633 nm": 34, "650 nm": 33}, "permittivity_at_633_nm": {"ε1": 10, "ε2": 8.3}, "interband_ε2": {"0.5 eV": 19, "0.75 eV": 9.7, "1 eV": 7.5, "1.25 eV": 6.4, "1.5 eV": 4.8, "2 eV": 8.7, "3 eV": 7.4, "5 eV": 6.0}, "colour_CIELAB": {"L*": 67, "a*": -4, "b*": 5, "C*": 6}, "sunlight_absorbed_by_an_opaque_piece_percent": 63, "daylight_through_a_10_nm_film_percent": 39, "width_of_hyperbolic_range_eV": 0.0, "absorption_of_a_small_sphere_in_water_um2_per_um3": {"400 to 700 nm": 13, "700 to 1350 nm": 9.8}, "mean_interband_ε2_from_800_to_2500_nm": 8.7}, "ground_state": {"method": "r²SCAN", "program": "dft", "energy_above_hull_meV_per_atom": 57, "magnetic_order": "none"}, "notes_on_the_results": {"notes": ["The free electrons' plasma energy is 2.96 eV (2.3 along a, 2.4 along b and 3.9 along c). The plasmon is given for light polarised along c, where the crystal conducts best. That polarisation's ε₁ first rises through zero at 1.27 eV, but with an ε₂ of 3.8 that is too damped to count as a plasmon. With such a loss a zero counts only if its width is under a fifth of its energy, and this one's width is 0.45 eV. The lowest zero that is sharp, or has little loss, is the plasmon at 18.05 eV.", "Up to 8 eV, the mean ε₂ of the transitions between bands has local peaks of 11 at 2.2 eV and 7.4 at 6.4 eV. For light polarised along c, the ε₂ of the transitions between bands is already over 1 at 0.3 eV, the lowest energy that is looked at, so no onset is given. A clear window, in which it stays under 1 just above the plasmon, is looked for only where the plasmon lies under 5 eV.", "At 633 nm, by axis, ε is 13 + 10i along a, 12 + 10i along b and 6.3 + 4.4i along c. Depending on the polarisation, it reflects 40% along a, 38% along b and 24% along c, a contrast of 15 points by the unrounded values.", "Between 0.5 and 5 eV, a small sphere of it in water absorbs with its most prominent peak at 1.13 eV, where its cross-section for each volume is 16 μm² per μm³ and ε is −3.1 + 3.6i for the polarisation that absorbs most. By 5 eV that cross-section has risen further, to 36. The sphere's plasmon needs ε₁ near −3.5 and a small ε₂.", "From 0.75 eV to 1.26 eV, ε₁ is negative for one polarisation and positive for another. But to count as hyperbolic it has to be larger in size than ε₂ in both, and no such range is 0.05 eV wide. Within that stretch it comes nearest at 1.17 eV, where ε is 3.8 + 10i along a, 4.9 + 8.7i along b and −2.1 + 3.6i along c."]}, "run_times": {"this_property": ["r²SCAN single point with independent-particle optics (26 atoms, 216 k-points, 189 bands, k·p interpolation between the k-points): 59 s on 16 vCPUs (AMD EPYC)."]}}